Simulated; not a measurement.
{"material": "amorphous SiO₂/largely crystalline HfO₂ with an oxide layer of Nb, at 10.9×10¹⁴ cations/cm²", "family": "thinner and thicker dipole layers between amorphous silica and largely crystalline hafnia", "design": {"dopant": "Nb", "codopant": null, "share": 50, "cations": 12}, "added_cations_1e14_per_cm2": {"Nb": 10.88}, "method": "Learned potentials made this structure. NEP89 quenched the two films, and PET-MAD relaxed them, and then, with every mass set to 25 u, melted the middle of the stack at 5000 K, held it at 3200 K for 4.5 ps, cooled it to 1400 K in 9 ps and then to 100 K, and relaxed it. r²SCAN at 500 eV (PAW, Γ point, dipole correction) then relaxed it for up to 12 steps, towards 0.12 eV/Å. Atoms tagged 0 stayed where the potentials put them, and those tagged 2 moved as one body. The undoped stacks' and crystalline oxides' values were calculated beforehand in the DFT code, with the same PAW files. A threshold shift is the vacuum step of a blank, which is the same stack with a layer of HfO₂, less this stack's. The blank's layer has as many cations as this one. What HSE06 adds to the blank is taken from a blank with eight. No cell was tested for whether bonds still join the silica to the hafnia.", "check_against_measurements": "At this dose the method failed its check. With La, Al and Y, mean shifts from the blank were 0.37 V off, where predicting no shift gives 0.29, though the three came out in the measured order. From the stack with no layer, which wasn't the check's zero, they were 0.20 V off. The measured values were interpolated or scaled from other doses, and the other elements and quantities are unchecked at this one. No measured shift was compared for Nb.", "limits": "There is no silicon channel, gate metal or fixed charge, and the layer was put at the interface by hand. The potentials have no explicit long-range electrostatics. PET-MAD's energies favour large dipoles more than r²SCAN's do, so it probably exaggerates differences between layers. The slab's free faces can set its gap. The melt's height is fixed by an assumed volume for each oxide, which the added thickness mostly repeats.", "note": "This is one small glass. Its step scatters from glass to glass by 0.6 to 1.2 V, depending on the layer, so only the mean of many is a prediction. A state's shares are as the DFT code divides it among the atoms, and another division would give other shares.", "zero_of_the_shifts": "The blank only adds HfO₂ to HfO₂, which should shift nothing, yet its vacuum step lies 0.41 ± 0.05 V from that of the stack with no layer, for an unknown cause. So the zero of these shifts is unsure by about that much, and those from the blank were mostly more negative than the measured ones.", "threshold_shift_of_all_cells_V": {"mean": -0.447, "standard_error": 0.063, "cells": 127, "mean_from_the_stack_with_no_layer": -0.03}, "r2SCAN": {"vacuum_step_hafnia_less_silica_eV": -1.736, "slab_gap_eV": 3.072, "highest_filled_state_shares": {"O": 0.95, "Si": 0.0, "Hf": 0.05, "Nb": 0.0}, "lowest_empty_state_shares": {"O": 0.3, "Si": 0.0, "Hf": 0.01, "Nb": 0.69}, "threshold_shift_V": 0.064, "largest_force_left_eV_per_angstrom": 0.104, "dopants": {"Nb": {"effective_coordination_number": 4.86, "oxygen_bond_angstrom": 1.926, "share_of_its_oxygens_on_Si": 0.2, "share_of_its_oxygens_on_Hf": 0.47}}, "Si_O_Si_bridges": 43, "oxygens_on_one_Si": 10, "O_O_bonds": 0}, "structure_from_the_learned_potentials": {"cell_angstrom": [10.5, 10.5, 32.0], "elements": "O O O O O Si Si O Si Si Si Si O O O O O O Si O O O Si O Si Si O Si Si O O O O O O Si O O O O Si O O O O Si Si Si O O O Si Si Si O O O O O O O Si O O O Si O O Si Si O O Hf O O O Hf Hf O O O O Hf O O Hf O O Hf O Hf O O O Hf O O O O O Hf Hf O O O O O O O Hf O O O O O O O Hf Hf Hf Hf O O O O O Hf O O Hf Hf O O Hf Hf O O Hf Hf O Hf Hf O O Nb Nb O O Nb O O O Nb Nb O O O O O O O O O O O Nb O O O O Nb Nb O O O O O O O O O Nb O Nb Nb Nb", "tags": "000111011101001011000011101100111010001100010100101011000010011110001111122112112121112111222211122221122222211211121122211122222212112112111221111111111111111111111111111111111111111111", "positions_angstrom": [[0.65, 7.372, 8.949], [7.923, 1.244, 9.178], [8.606, 9.774, 6.164], [0.855, 1.262, 11.656], [3.166, 0.415, 10.982], [7.828, 6.986, 10.291], [7.054, 9.508, 6.607], [6.494, 7.485, 11.056], [8.255, 2.803, 9.554], [5.439, 6.563, 11.877], [3.577, 5.791, 7.539], [1.147, 7.416, 14.123], [9.646, 9.429, 8.472], [1.666, 3.479, 5.612], [9.012, 8.055, 10.47], [0.365, 2.667, 7.71], [0.177, 3.592, 12.584], [2.166, 4.843, 11.55], [6.63, 6.561, 7.342], [2.725, 1.775, 7.234], [2.504, 6.864, 6.94], [7.392, 6.573, 8.787], [9.35, 9.146, 15.417], [0.06, 8.478, 14.624], [7.536, 4.57, 11.839], [6.426, 0.661, 8.915], [5.484, 0.95, 10.201], [10.144, 2.294, 11.802], [10.016, 9.482, 6.904], [9.395, 3.806, 5.84], [9.689, 2.782, 10.312], [8.401, 5.66, 11.019], [2.357, 8.118, 13.348], [0.58, 0.2, 6.721], [8.323, 9.496, 14.25], [1.262, 1.297, 7.724], [8.175, 3.65, 8.153], [7.003, 2.709, 5.913], [7.241, 3.405, 10.722], [4.404, 5.864, 10.87], [0.353, 3.848, 6.564], [1.536, 0.612, 9.152], [5.041, 6.431, 7.631], [1.869, 4.434, 14.323], [3.737, 4.37, 6.794], [3.848, 8.36, 13.958], [5.783, 1.675, 6.223], [3.136, 2.977, 6.228], [8.317, 4.2, 13.206], [4.432, 2.27, 5.496], [6.367, 0.105, 12.522], [7.929, 3.869, 6.566], [3.317, 4.757, 10.407], [1.597, 0.231, 10.694], [6.676, 9.743, 8.18], [6.801, 7.912, 6.437], [5.627, 1.62, 7.857], [6.175, 0.134, 5.781], [3.979, 9.979, 13.829], [0.434, 5.36, 7.18], [0.163, 8.031, 6.487], [10.318, 8.559, 9.677], [0.823, 9.295, 10.728], [4.376, 2.036, 12.511], [4.024, 7.978, 15.5], [0.928, 6.899, 7.393], [2.892, 5.455, 8.971], [7.207, 5.324, 6.456], [4.219, 1.678, 10.936], [1.212, 4.774, 12.85], [3.776, 3.16, 10.271], [0.547, 6.244, 13.165], [8.658, 5.018, 22.386], [1.544, 0.159, 24.492], [10.289, 8.264, 26.502], [6.735, 6.57, 22.913], [6.868, 7.803, 21.306], [3.292, 1.576, 24.975], [3.548, 2.887, 18.879], [10.275, 1.219, 22.874], [6.793, 0.206, 26.446], [5.402, 1.31, 17.896], [10.29, 6.824, 24.978], [3.249, 9.3, 22.471], [3.562, 6.867, 19.162], [1.442, 0.071, 22.331], [5.04, 7.939, 24.688], [1.357, 1.28, 17.584], [3.154, 7.846, 21.019], [3.336, 1.3, 22.738], [5.041, 9.412, 26.077], [8.552, 5.41, 24.492], [3.291, 0.206, 26.448], [8.538, 7.936, 24.69], [3.37, 2.538, 20.981], [5.19, 3.666, 20.873], [3.103, 4.21, 16.826], [6.787, 8.265, 26.504], [5.041, 2.69, 24.685], [6.792, 5.455, 26.447], [5.041, 4.162, 26.075], [1.529, 5.096, 22.327], [6.855, 3.918, 22.81], [10.294, 5.455, 26.452], [3.291, 5.457, 26.45], [3.292, 8.266, 26.502], [8.552, 0.159, 24.492], [1.543, 5.409, 24.493], [10.293, 0.204, 26.45], [10.246, 7.747, 21.143], [10.076, 5.799, 16.189], [8.542, 2.688, 24.69], [3.507, 6.575, 22.623], [1.472, 6.655, 21.023], [1.623, 1.338, 20.705], [1.54, 7.937, 24.691], [8.146, 1.326, 20.858], [2.986, 7.727, 17.198], [3.29, 6.827, 24.977], [6.789, 6.826, 24.978], [1.542, 9.412, 26.077], [5.107, 4.755, 18.301], [6.079, 3.479, 16.21], [3.4, 0.107, 19.38], [5.046, 0.163, 24.492], [10.293, 3.015, 26.499], [8.542, 9.41, 26.077], [6.79, 3.016, 26.501], [1.544, 2.687, 24.688], [1.544, 4.161, 26.077], [8.621, 0.035, 22.351], [3.294, 3.015, 26.501], [6.806, 9.326, 22.63], [5.096, 5.107, 22.415], [6.79, 1.578, 24.976], [10.373, 4.061, 22.182], [7.825, 3.969, 20.559], [8.545, 4.161, 26.076], [4.998, 10.355, 22.403], [6.752, 1.316, 22.922], [6.798, 5.233, 19.299], [10.293, 1.574, 24.975], [5.042, 5.412, 24.491], [3.279, 3.955, 22.552], [1.36, 4.923, 16.102], [4.617, 2.843, 17.126], [1.788, 6.851, 15.524], [9.969, 7.674, 19.064], [4.783, 1.114, 14.142], [1.484, 9.138, 20.632], [5.632, 6.225, 20.729], [1.781, 9.11, 17.779], [5.256, 10.17, 18.882], [8.389, 6.155, 16.876], [8.964, 1.512, 12.588], [4.839, 7.495, 13.027], [6.253, 0.486, 15.118], [8.483, 6.464, 20.973], [5.127, 8.926, 20.68], [2.296, 4.347, 20.356], [8.493, 9.002, 20.706], [10.04, 10.421, 19.042], [10.24, 6.524, 22.862], [8.781, 2.457, 15.436], [1.82, 5.949, 17.797], [7.586, 0.637, 13.621], [0.394, 3.495, 16.739], [7.116, 9.823, 18.721], [4.616, 8.914, 17.795], [9.684, 10.447, 16.326], [3.166, 4.928, 18.774], [8.894, 9.084, 18.579], [8.728, 8.238, 16.643], [5.251, 1.181, 20.825], [6.507, 2.503, 13.817], [7.363, 6.98, 18.463], [6.209, 5.263, 12.475], [10.28, 9.269, 22.491], [3.892, 1.967, 15.583], [1.006, 1.479, 14.683], [8.101, 4.61, 17.841], [0.095, 1.683, 16.104], [7.418, 5.632, 15.406], [7.522, 3.676, 14.864], [1.566, 0.11, 18.987], [6.787, 2.502, 21.366]]}, "structure_after_r2SCAN": {"cell_angstrom": [10.5, 10.5, 32.0], "elements": "O O O O O Si Si O Si Si Si Si O O O O O O Si O O O Si O Si Si O Si Si O O O O O O Si O O O O Si O O O O Si Si Si O O O Si Si Si O O O O O O O Si O O O Si O O Si Si O O Hf O O O Hf Hf O O O O Hf O O Hf O O Hf O Hf O O O Hf O O O O O Hf Hf O O O O O O O Hf O O O O O O O Hf Hf Hf Hf O O O O O Hf O O Hf Hf O O Hf Hf O O Hf Hf O Hf Hf O O Nb Nb O O Nb O O O Nb Nb O O O O O O O O O O O Nb O O O O Nb Nb O O O O O O O O O Nb O Nb Nb Nb", "tags": "000111011101001011000011101100111010001100010100101011000010011110001111122112112121112111222211122221122222211211121122211122222212112112111221111111111111111111111111111111111111111111", "positions_angstrom": [[0.65, 7.372, 8.949], [7.923, 1.244, 9.178], [8.606, 9.774, 6.164], [0.994, 1.259, 11.63], [3.221, 0.29, 10.93], [7.836, 6.917, 10.304], [7.054, 9.508, 6.607], [6.494, 7.36, 11.092], [8.277, 2.789, 9.539], [5.465, 6.384, 11.873], [3.577, 5.791, 7.539], [1.28, 7.126, 14.236], [9.646, 9.429, 8.472], [1.666, 3.479, 5.612], [9.002, 8.011, 10.468], [0.365, 2.667, 7.71], [0.209, 3.445, 12.615], [2.178, 4.726, 11.491], [6.63, 6.561, 7.342], [2.725, 1.775, 7.234], [2.504, 6.864, 6.94], [7.392, 6.573, 8.787], [9.403, 8.73, 15.571], [0.18, 8.03, 14.943], [7.59, 4.476, 11.856], [6.426, 0.661, 8.915], [5.522, 0.896, 10.215], [10.203, 2.19, 11.75], [10.016, 9.482, 6.904], [9.395, 3.806, 5.84], [9.716, 2.75, 10.298], [8.432, 5.598, 11.042], [2.311, 8.03, 13.416], [0.58, 0.2, 6.721], [8.582, 9.291, 14.337], [1.262, 1.297, 7.724], [8.175, 3.65, 8.153], [7.003, 2.709, 5.913], [7.258, 3.362, 10.706], [4.511, 5.623, 10.836], [0.353, 3.848, 6.564], [1.536, 0.612, 9.152], [5.041, 6.431, 7.631], [2.096, 4.122, 14.22], [3.737, 4.37, 6.794], [3.854, 8.247, 13.878], [5.783, 1.675, 6.223], [3.136, 2.977, 6.228], [8.374, 3.971, 13.181], [4.432, 2.27, 5.496], [6.607, -0.253, 12.365], [7.929, 3.869, 6.566], [3.329, 4.644, 10.351], [1.643, 0.17, 10.668], [6.676, 9.743, 8.18], [6.801, 7.912, 6.437], [5.627, 1.62, 7.857], [6.175, 0.134, 5.781], [4.092, 9.813, 13.538], [0.434, 5.36, 7.18], [0.163, 8.031, 6.487], [10.298, 8.542, 9.672], [0.8, 9.28, 10.724], [4.474, 1.919, 12.475], [4.1, 7.995, 15.436], [0.928, 6.899, 7.393], [2.892, 5.455, 8.971], [7.207, 5.324, 6.456], [4.23, 1.589, 10.909], [1.317, 4.561, 12.838], [3.745, 3.039, 10.22], [0.649, 5.991, 13.273], [9.122, 4.468, 22.31], [2.03, -0.462, 24.414], [10.774, 7.643, 26.424], [7.225, 5.956, 22.804], [7.33, 7.199, 21.149], [3.778, 0.954, 24.897], [3.858, 2.334, 18.789], [10.752, 0.604, 22.797], [7.279, -0.416, 26.368], [5.764, 0.815, 17.77], [10.776, 6.203, 24.9], [3.731, 8.691, 22.446], [3.953, 6.329, 19.077], [1.928, -0.523, 22.264], [5.526, 7.317, 24.61], [1.57, 0.818, 17.543], [3.635, 7.27, 20.978], [3.826, 0.7, 22.641], [5.527, 8.79, 25.999], [9.038, 4.789, 24.414], [3.777, -0.415, 26.37], [9.024, 7.315, 24.612], [3.834, 1.958, 20.882], [5.704, 3.123, 20.691], [3.29, 3.702, 16.795], [7.273, 7.643, 26.426], [5.526, 2.068, 24.607], [7.278, 4.833, 26.369], [5.527, 3.54, 25.997], [1.973, 4.542, 22.249], [7.297, 3.295, 22.761], [10.78, 4.834, 26.374], [3.777, 4.835, 26.372], [3.778, 7.645, 26.424], [9.038, -0.463, 24.414], [2.029, 4.787, 24.415], [10.779, -0.417, 26.372], [10.715, 7.192, 21.02], [10.397, 5.383, 16.381], [9.027, 2.066, 24.612], [3.933, 5.968, 22.584], [1.931, 6.107, 20.92], [2.066, 0.826, 20.68], [2.026, 7.316, 24.613], [8.649, 0.803, 20.802], [3.306, 7.308, 17.127], [3.775, 6.205, 24.899], [7.274, 6.204, 24.9], [2.027, 8.79, 25.999], [5.347, 4.192, 18.169], [6.252, 3.05, 16.068], [3.837, -0.3, 19.314], [5.532, -0.459, 24.414], [10.779, 2.393, 26.421], [9.027, 8.789, 25.999], [7.275, 2.394, 26.423], [2.03, 2.066, 24.61], [2.029, 3.539, 25.999], [9.092, -0.56, 22.269], [3.779, 2.394, 26.423], [7.264, 8.699, 22.512], [5.548, 4.511, 22.354], [7.276, 0.956, 24.898], [10.827, 3.493, 22.113], [8.269, 3.453, 20.528], [9.03, 3.539, 25.998], [5.479, 9.756, 22.323], [7.233, 0.694, 22.842], [7.009, 4.516, 19.275], [10.778, 0.952, 24.897], [5.528, 4.79, 24.413], [3.775, 3.355, 22.441], [1.638, 4.498, 16.044], [4.858, 2.301, 17.067], [2.11, 6.433, 15.478], [10.287, 7.232, 18.896], [4.95, 0.874, 14.029], [2.012, 8.611, 20.559], [5.97, 5.674, 20.702], [2.156, 8.667, 17.782], [5.632, 9.668, 18.816], [8.671, 5.679, 17.017], [9.078, 1.288, 12.472], [4.741, 7.242, 12.998], [6.365, 0.134, 14.974], [9.016, 5.964, 20.958], [5.536, 8.384, 20.591], [2.7, 3.785, 20.308], [8.938, 8.49, 20.634], [10.527, 9.97, 19.232], [10.762, 5.941, 22.783], [8.915, 1.945, 15.361], [2.131, 5.521, 17.75], [7.766, 0.327, 13.497], [0.644, 2.992, 16.458], [7.501, 9.342, 18.741], [5.015, 8.368, 17.771], [9.782, 9.904, 16.684], [3.45, 4.455, 18.702], [9.312, 8.754, 18.559], [8.714, 7.76, 16.692], [5.744, 0.628, 20.753], [6.708, 2.139, 13.688], [7.6, 6.328, 18.648], [6.288, 5.154, 12.541], [10.756, 8.666, 22.396], [4.012, 1.503, 15.558], [0.962, 0.701, 14.687], [8.334, 4.021, 17.818], [0.197, 1.167, 16.123], [7.746, 5.197, 15.5], [7.721, 3.282, 14.837], [1.958, -0.304, 18.954], [7.275, 1.926, 21.314]]}, "run_times": ["melt and quench of 2 cells with the learned potential PET-MAD, 64 runs (186 atoms): 3,165 to 6,610 s each on 4 vCPUs (AMD EPYC, Intel Xeon).", "r²SCAN relaxation, 128 runs (186 atoms): 113 to 1,153 s each on 16 vCPUs (AMD EPYC, Intel Xeon).", "HSE06 single point, 4 runs (186 atoms): 591 to 1,228 s each on 16 vCPUs (AMD EPYC, Intel Xeon)."]}